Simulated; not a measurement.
{"material": "amorphous SiO₂/largely crystalline HfO₂ with an oxide layer of 75% Al and 25% Sn", "family": "dipole layers between amorphous silica and largely crystalline hafnia", "design": {"dopant": "Sn", "codopant": "Al", "share": 75}, "added_cations_1e14_per_cm2": {"Al": 5.44, "Sn": 1.81}, "method": "Learned potentials made this structure. NEP89 quenched the two films, and PET-MAD relaxed them, and then, with every mass set to 25 u, melted the middle of the stack at 5000 K, held it at 3200 K for 4.5 ps, cooled it to 1400 K in 9 ps and then to 100 K, and relaxed it. r²SCAN at 500 eV (PAW, Γ point, dipole correction) then relaxed it for up to 12 steps, towards 0.12 eV/Å. Atoms tagged 0 stayed where the potentials put them, and those tagged 2 moved as one body. The undoped stacks' and crystalline oxides' values were calculated beforehand in the DFT code, with the same PAW files. A threshold shift is the vacuum step of a blank, which is the same stack with a layer of HfO₂, less this stack's.", "check_against_measurements": "This method missed its check: for six elements, differences between mean shifts were 0.32 V off, where 0.25 was allowed and predicting no change gives 0.44. That supports a large change's direction, and not its size. The other quantities are unchecked. Measured with Al alone, in other stacks: +40 mV for each 10¹⁴/cm² (Suarez-Segovia et al., IEEE Electron Device Letters), and +0.12 V for 0.56 nm of its oxide (Zheng et al., IEEE Transactions on Electron Devices, 2022). No measured shift was compared for Sn.", "limits": "There is no silicon channel, gate metal or fixed charge, and the layer was put at the interface by hand. The potentials have no explicit long-range electrostatics. PET-MAD's energies favour large dipoles more than r²SCAN's do, so it probably exaggerates differences between layers. The slab's free faces can set its gap. The melt's height is fixed by an assumed volume for each oxide, which the added thickness mostly repeats.", "note": "This is one small glass. Its step scatters from glass to glass by 0.6 to 1.2 V, depending on the layer, so only the mean of many is a prediction. A state's shares are as the DFT code divides it among the atoms, and another division would give other shares.", "zero_of_the_shifts": "The blank only adds HfO₂ to HfO₂, which should shift nothing, yet its vacuum step lies 0.26 ± 0.05 V from that of the stack with no layer, for an unknown cause. So the zero of these shifts is unsure by about that much, and those from the blank were mostly more negative than the measured ones. This layer's mean shift is negative from the blank and positive from the stack with no layer, so the calculation doesn't show which way it moves a threshold.", "threshold_shift_of_all_cells_V": {"mean": -0.05, "standard_error": 0.076, "cells": 117, "mean_from_the_stack_with_no_layer": 0.253}, "r2SCAN": {"vacuum_step_hafnia_less_silica_eV": -1.456, "slab_gap_eV": 1.465, "highest_filled_state_shares": {"Si": 0.0, "O": 0.95, "Hf": 0.05, "Al": 0.0, "Sn": 0.0}, "lowest_empty_state_shares": {"Si": 0.01, "O": 0.52, "Hf": 0.01, "Al": 0.02, "Sn": 0.44}, "threshold_shift_V": -0.376, "largest_force_left_eV_per_angstrom": 0.562, "dopants": {"Al": {"effective_coordination_number": 3.94, "oxygen_bond_angstrom": 1.794, "share_of_its_oxygens_on_Si": 0.32, "share_of_its_oxygens_on_Hf": 0.64}, "Sn": {"effective_coordination_number": 4.26, "oxygen_bond_angstrom": 2.012, "share_of_its_oxygens_on_Si": 0.44, "share_of_its_oxygens_on_Hf": 0.33}}, "Si_O_Si_bridges": 42, "oxygens_on_one_Si": 12, "O_O_bonds": 0}, "structure_from_the_learned_potentials": {"cell_angstrom": [10.5, 10.5, 29.0], "elements": "Si O O O O Si O Si O O O O O O O O Si O O O O Si Si O Si Si Si Si O O O O O O O O O Si O O O Si Si O O O Si O Si Si Si Si O O Si O O O O O O O Si Si O O Si Si O Si O O Hf O O O Hf O O Hf O Hf Hf Hf O O O Hf Hf Hf O O O O O O O O O O O Hf O Hf Hf O O O Hf Hf O Hf O Hf O O O O O Hf Hf O O O O O Hf O O O O Hf Hf O Hf O O O O O O O Hf Hf O O O Al O Sn O O O Al Al O O Al Sn O O O Al O Al", "tags": "111110011001101000000000011101110111111111001001100110110110101100000001212111111121211212121212122122221121111111212222212221112212211122221222111111111111111111111", "positions_angstrom": [[2.598, 9.695, 10.943], [5.525, 3.71, 10.89], [7.36, 2.267, 13.357], [2.612, 8.147, 10.491], [3.962, 10.433, 10.42], [8.188, 0.898, 6.882], [1.486, 5.811, 5.233], [4.744, 4.2, 14.574], [1.982, 6.413, 12.298], [5.612, 6.841, 7.229], [10.018, 4.666, 8.492], [8.257, 3.374, 10.194], [9.323, 0.92, 14.261], [2.063, 1.444, 7.853], [8.905, 9.292, 10.31], [3.98, 1.221, 5.904], [5.26, 0.381, 6.475], [0.76, 6.857, 7.548], [5.217, 0.581, 8.075], [10.128, 4.132, 5.985], [8.543, 2.496, 7.208], [6.962, 6.324, 8.028], [1.515, 7.2, 6.142], [6.756, 0.891, 6.069], [4.861, 9.972, 9.183], [2.514, 6.581, 10.836], [9.692, 2.611, 10.589], [8.422, 1.108, 12.943], [9.312, 0.175, 5.907], [2.829, 3.666, 11.867], [7.439, 5.157, 11.917], [3.947, 5.797, 10.735], [3.102, 7.544, 6.355], [10.135, 9.143, 12.663], [3.839, 2.914, 14.756], [2.468, 9.881, 12.518], [6.273, 9.432, 9.78], [1.372, 3.508, 12.648], [1.438, 10.452, 10.118], [10.396, 1.82, 9.314], [6.69, 5.455, 9.373], [7.528, 2.944, 14.825], [1.259, 4.335, 5.946], [4.125, 8.691, 8.49], [1.532, 5.82, 9.789], [7.865, 5.227, 7.162], [2.407, 1.551, 6.222], [7.815, 7.744, 11.957], [8.139, 6.363, 12.731], [0.943, 5.465, 8.369], [9.067, 4.085, 7.241], [7.758, 9.17, 9.19], [4.415, 5.434, 15.589], [0.387, 9.993, 7.772], [8.708, 9.088, 11.916], [0.208, 8.768, 18.262], [1.448, 0.438, 5.526], [9.279, 1.472, 11.642], [7.363, 1.859, 16.066], [7.754, 7.709, 8.46], [0.253, 3.535, 11.437], [8.077, 10.421, 8.227], [7.001, 4.391, 10.575], [4.241, 4.459, 11.617], [0.643, 8.482, 5.589], [5.111, 9.277, 6.15], [0.287, 9.986, 6.148], [4.492, 8.036, 7.033], [2.027, 2.975, 5.489], [0.948, 0.635, 8.773], [1.867, 4.512, 7.449], [4.745, 4.861, 13.103], [8.471, 9.504, 22.229], [1.323, 3.815, 19.069], [4.59, 9.497, 23.715], [6.278, 3.92, 15.025], [2.331, 2.256, 18.237], [3.684, 4.054, 17.868], [7.704, 10.216, 12.555], [2.449, 5.489, 18.574], [1.02, 0.996, 19.032], [7.648, 2.711, 17.968], [0.636, 0.742, 23.326], [4.485, 7.821, 19.639], [7.356, 0.755, 21.946], [8.072, 10.19, 17.941], [2.599, 0.305, 15.154], [5.888, 0.75, 23.339], [9.703, 7.712, 19.517], [3.228, 5.988, 22.235], [3.45, 9.506, 20.183], [1.781, 9.49, 23.753], [8.92, 3.723, 15.063], [4.59, 5.992, 23.717], [9.424, 1.622, 17.514], [1.783, 5.987, 23.754], [5.481, 9.534, 18.846], [7.036, 6.004, 23.767], [1.785, 2.489, 23.753], [3.264, 6.25, 20.221], [4.64, 4.247, 21.752], [0.638, 7.74, 23.33], [4.636, 0.745, 21.754], [0.637, 4.24, 23.329], [0.916, 7.889, 16.544], [6.285, 1.815, 19.001], [4.593, 2.499, 23.708], [9.274, 4.319, 17.766], [8.913, 0.159, 16.094], [9.658, 0.632, 19.307], [3.692, 0.823, 17.698], [0.02, 4.455, 15.977], [9.826, 6.386, 15.64], [10.039, 4.396, 19.639], [9.883, 0.754, 21.742], [6.506, 6.831, 16.512], [9.888, 7.749, 21.746], [4.64, 7.74, 21.757], [9.84, 9.504, 23.7], [5.887, 4.25, 23.342], [8.474, 6.003, 22.235], [8.519, 5.847, 20.04], [7.358, 7.752, 21.949], [7.036, 2.501, 23.761], [7.033, 9.501, 23.759], [0.566, 6.183, 19.519], [4.692, 0.741, 19.58], [6.37, 7.282, 19.201], [2.11, 0.74, 21.938], [9.842, 5.998, 23.708], [2.632, 8.642, 16.886], [8.472, 2.504, 22.231], [3.226, 9.491, 22.236], [8.867, 9.446, 20.2], [6.738, 8.735, 17.527], [8.85, 2.534, 19.891], [9.885, 4.252, 21.746], [2.114, 7.739, 21.945], [7.358, 4.257, 21.951], [2.11, 4.24, 21.94], [3.364, 2.212, 20.017], [9.844, 2.5, 23.702], [5.889, 7.747, 23.344], [3.226, 2.492, 22.231], [1.443, 2.846, 16.317], [0.159, 9.725, 15.722], [6.558, 4.583, 17.994], [4.981, 5.223, 17.272], [1.035, 4.604, 13.926], [1.111, 9.744, 13.92], [9.706, 6.212, 12.8], [8.527, 7.233, 17.855], [4.129, 6.628, 17.97], [7.424, 6.025, 18.591], [2.344, 2.065, 14.943], [1.322, 7.777, 14.482], [7.442, 6.526, 14.191], [3.611, 10.012, 16.459], [5.264, 7.442, 14.764], [1.394, 5.87, 16.894], [8.005, 8.854, 15.738], [1.405, 2.109, 13.46], [8.182, 7.048, 15.734], [5.23, 9.304, 16.196], [0.761, 6.393, 13.487]]}, "structure_after_r2SCAN": {"cell_angstrom": [10.5, 10.5, 29.0], "elements": "Si O O O O Si O Si O O O O O O O O Si O O O O Si Si O Si Si Si Si O O O O O O O O O Si O O O Si Si O O O Si O Si Si Si Si O O Si O O O O O O O Si Si O O Si Si O Si O O Hf O O O Hf O O Hf O Hf Hf Hf O O O Hf Hf Hf O O O O O O O O O O O Hf O Hf Hf O O O Hf Hf O Hf O Hf O O O O O Hf Hf O O O O O Hf O O O O Hf Hf O Hf O O O O O O O Hf Hf O O O Al O Sn O O O Al Al O O Al Sn O O O Al O Al", "tags": "111110011001101000000000011101110111111111001001100110110110101100000001212111111121211212121212122122221121111111212222212221112212211122221222111111111111111111111", "positions_angstrom": [[2.595, 9.625, 10.932], [5.472, 3.61, 10.816], [7.422, 1.991, 13.517], [2.651, 8.047, 10.595], [3.954, 10.388, 10.44], [8.188, 0.898, 6.882], [1.486, 5.811, 5.233], [4.84, 3.828, 14.556], [1.702, 6.206, 12.261], [5.612, 6.841, 7.229], [10.018, 4.666, 8.492], [8.246, 3.294, 10.233], [9.453, 0.606, 14.296], [2.063, 1.444, 7.853], [8.894, 9.211, 10.323], [3.98, 1.221, 5.904], [5.26, 0.381, 6.475], [0.76, 6.857, 7.548], [5.217, 0.581, 8.075], [10.128, 4.132, 5.985], [8.543, 2.496, 7.208], [6.962, 6.324, 8.028], [1.515, 7.2, 6.142], [6.756, 0.891, 6.069], [4.861, 9.972, 9.183], [2.453, 6.483, 10.913], [9.667, 2.507, 10.634], [8.497, 0.883, 13.01], [9.312, 0.175, 5.907], [2.851, 3.511, 11.918], [7.286, 5.006, 11.929], [3.917, 5.741, 10.957], [3.102, 7.544, 6.355], [10.138, 8.826, 12.682], [3.917, 2.579, 14.739], [2.415, 9.799, 12.515], [6.277, 9.44, 9.792], [1.395, 3.286, 12.673], [1.444, 10.373, 10.088], [10.376, 1.768, 9.351], [6.697, 5.416, 9.372], [7.606, 2.605, 14.998], [1.259, 4.335, 5.946], [4.125, 8.691, 8.49], [1.599, 5.749, 9.765], [7.865, 5.227, 7.162], [2.407, 1.551, 6.222], [7.814, 7.567, 11.92], [7.989, 6.194, 12.71], [0.943, 5.465, 8.369], [9.067, 4.085, 7.241], [7.751, 9.169, 9.18], [4.524, 5.104, 15.623], [0.387, 9.993, 7.772], [8.727, 8.904, 11.9], [0.603, 8.168, 18.382], [1.448, 0.438, 5.526], [9.253, 1.355, 11.687], [7.472, 1.463, 16.182], [7.754, 7.709, 8.46], [0.252, 3.389, 11.5], [8.077, 10.421, 8.227], [6.954, 4.29, 10.519], [4.239, 4.317, 11.644], [0.643, 8.482, 5.589], [5.111, 9.277, 6.15], [0.287, 9.986, 6.148], [4.492, 8.036, 7.033], [2.027, 2.975, 5.489], [0.948, 0.635, 8.773], [1.867, 4.512, 7.449], [4.835, 4.606, 13.156], [8.727, 8.888, 22.265], [1.532, 3.237, 18.998], [4.846, 8.882, 23.751], [6.318, 3.576, 15.193], [2.545, 1.658, 18.21], [3.866, 3.466, 17.813], [7.763, 10.004, 12.627], [2.639, 4.934, 18.615], [1.233, 0.411, 18.983], [7.834, 2.172, 18.137], [0.892, 0.127, 23.362], [4.792, 7.195, 19.68], [7.612, 0.14, 21.982], [8.387, 9.757, 18.056], [2.703, -0.068, 15.13], [6.144, 0.134, 23.375], [10.08, 7.121, 19.638], [3.484, 5.373, 22.271], [3.754, 8.871, 20.186], [2.037, 8.875, 23.789], [8.974, 3.405, 15.232], [4.846, 5.376, 23.753], [9.624, 1.192, 17.567], [2.039, 5.372, 23.79], [5.646, 8.919, 18.641], [7.292, 5.388, 23.803], [2.042, 1.873, 23.789], [3.568, 5.635, 20.214], [4.896, 3.632, 21.788], [0.894, 7.125, 23.366], [4.892, 0.13, 21.79], [0.894, 3.625, 23.365], [1.112, 7.445, 16.567], [6.488, 1.18, 19.08], [4.849, 1.884, 23.744], [9.406, 3.934, 17.88], [9.101, -0.175, 16.136], [9.901, 0.077, 19.404], [3.922, 0.245, 17.619], [0.184, 4.007, 16.075], [10.018, 6.007, 15.593], [10.299, 3.806, 19.729], [10.139, 0.139, 21.778], [6.874, 6.289, 16.653], [10.144, 7.133, 21.782], [4.897, 7.124, 21.793], [10.097, 8.888, 23.736], [6.143, 3.635, 23.377], [8.73, 5.388, 22.271], [8.822, 5.293, 20.087], [7.614, 7.136, 21.985], [7.292, 1.886, 23.797], [7.289, 8.886, 23.794], [0.883, 5.548, 19.664], [4.87, 0.1, 19.602], [6.711, 6.703, 19.252], [2.366, 0.125, 21.974], [10.098, 5.383, 23.744], [2.905, 8.074, 16.721], [8.728, 1.889, 22.266], [3.482, 8.876, 22.272], [9.106, 8.826, 20.203], [7.24, 8.209, 17.811], [9.075, 1.973, 19.952], [10.141, 3.636, 21.782], [2.37, 7.123, 21.981], [7.614, 3.642, 21.987], [2.366, 3.624, 21.976], [3.572, 1.58, 19.953], [10.1, 1.884, 23.738], [6.145, 7.132, 23.38], [3.482, 1.876, 22.267], [1.554, 2.414, 16.286], [0.303, 9.344, 15.807], [6.761, 4.031, 18.1], [5.185, 4.547, 17.404], [1.05, 4.324, 13.988], [1.134, 9.379, 13.917], [9.495, 5.931, 13.059], [8.867, 6.761, 17.942], [4.412, 6.044, 17.963], [7.802, 5.428, 18.591], [2.43, 1.686, 14.881], [1.383, 7.454, 14.478], [7.229, 6.404, 14.21], [3.734, 9.533, 16.332], [5.491, 6.826, 15.323], [1.535, 5.424, 16.966], [8.178, 8.44, 15.884], [1.469, 1.867, 13.439], [8.421, 6.682, 15.716], [5.341, 8.68, 15.845], [0.632, 6.079, 13.59]]}, "run_times": ["melt and quench of 2 cells with the learned potential PET-MAD, 64 runs (165 atoms): 2,051 to 6,573 s each on 4 vCPUs (AMD EPYC, Intel Xeon).", "r²SCAN relaxation, 127 runs (165 atoms): 98 to 1,062 s each on 16 vCPUs (AMD EPYC, Intel Xeon).", "HSE06 single point, 3 runs (165 atoms): 389 to 684 s each on 16 vCPUs (AMD EPYC)."]}